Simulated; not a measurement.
{"formula": "ZnO2", "space_group": "Pa-3", "property": "effective masses", "method": {"name": "r²SCAN without spin–orbit coupling or phonons, as the bare bands' conductivity masses, averaged over each edge's carriers at 300 K", "program": "The DFT code and BoltzTraP2 26.3.1", "known_error": "In our tests against HSE06 with spin–orbit coupling, r²SCAN's mean masses were 8% off for the electrons of 12 semiconductors and 13% off for the holes of nine, which were mostly too light."}, "notes": ["The distance to the next band is the least at one k-point, among the states within 0.1 eV of the edge.", "Coordinates of k are in the reciprocal axes of the conventional cell.", "The remaining notes are on the crystal's structure and ground state.", "The gap in r²SCAN is typically 20 to 30% too narrow, by our tests."], "caution": "The crystal's structure or ground state is in some doubt; see the notes after the results.", "values": {"electron_mass_mₑ": 1.9, "electron_density_of_states_mass_mₑ": 10, "effective_density_of_conduction_states_at_300_K_per_cm3": 8.3e+20, "conduction_bottom_at": "near k = (0.19, 0.19, 0.19)", "distance_to_the_next_conduction_band_eV": 0.36, "hole_mass_mₑ": 1.2, "hole_density_of_states_mass_mₑ": 2.8, "effective_density_of_valence_states_at_300_K_per_cm3": 1.2e+20, "valence_top_at": "Γ", "distance_to_the_next_valence_band_eV": 0.0}, "structure": {"cell": {"a": 4.873}, "sites": [["Zn", "4a", 0, 0, 0], ["O", "8c", 0.4122, 0.4122, 0.4122]], "relaxed_in": "r²SCAN", "starting_structure": "a calculated one from the Materials Project"}, "ground_state": {"method": "r²SCAN", "program": "dft", "energy_above_hull_meV_per_atom": 213, "magnetic_order": "none"}, "notes_on_the_results": {"notes": ["Two bands meet at the valence top.", "The remaining notes are on the crystal's structure and ground state.", "Learned potentials relaxed some other structures of this formula and put them higher, and DFT didn't calculate them, so one may still be lower."]}, "run_times": {"this_property": ["r²SCAN single point with band energies, 3 runs (12 atoms, 5×5×5 k-mesh): from 3 s (bands at 1 k-point) to 5 s (bands at 46 k-points) on 4 vCPUs (AMD EPYC), summing to 12 s.", "r²SCAN single point with band energies, 4 runs (12 atoms, 5×5×5 k-mesh): from 6 s (bands at 167 k-points) to 11 s (bands at 320 k-points) on 16 vCPUs (AMD EPYC), summing to 34 s.", "BoltzTraP2, band interpolation and Boltzmann transport (12 atoms, 7 bands, 468 irreducible k-points): 18 s on 4 vCPUs (Intel Xeon).", "Together these used 11 vCPU-minutes."]}}